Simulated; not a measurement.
{"formula": "CuScS2", "space_group": "P3m1", "property": "infrared spectrum", "method": {"name": "r²SCAN, from the harmonic vibrations at Γ and the Born charges", "program": "dft", "known_error": "In our tests of r²SCAN on 200 measured infrared and Raman lines of 41 crystals, half of the frequencies were within 1.6% and nine in ten within 7%, soft ones worst, but no intensity was compared with a measurement."}, "notes": ["By symmetry, the optical modes are 3A1 + 3E, seen in both Raman and infrared spectra.", "The lines are at their harmonic, transverse frequencies. Stability away from Γ wasn't calculated. Intensities are areas, averaged over directions and for a mole of the formula as it's written. A relative one has the largest as 100. Brackets give the direction of the field that is absorbed. Only the main shares of the kinetic energy are given. A line with no motion named may still stretch bonds.", "The remaining notes are on the crystal's structure and ground state.", "r²SCAN puts Cu's and Ag's filled d levels too high, so such a compound's gap is typically 0.6 to 1.1 eV too narrow, and can close."], "structure": {"cell": {"a": 3.734, "c": 5.998}, "sites": [["Cu", "1a", 0, 0, 0], ["Sc", "1b", "1/3", "2/3", 0.3988], ["S", "1a", 0, 0, 0.6232], ["S", "1c", "2/3", "1/3", 0.1401]], "relaxed_in": "r²SCAN", "starting_structure": "a measured one from the Crystallography Open Database"}, "values": {"infrared_active_lines": 6, "strongest_line_cm-1": 238, "its_intensity_km_per_mol": 1523, "total_intensity_km_per_mol": 2107, "highest_polar_longitudinal_frequency_cm-1": 395, "lines": [{"frequency_cm-1": 100, "symmetry": "E (⊥ c)", "relative_intensity": 3, "raman_active": true, "kinetic_energy": "Cu 51%, Sc 30%, S 18%"}, {"frequency_cm-1": 182, "symmetry": "A1 (∥ c)", "relative_intensity": 0, "raman_active": true, "kinetic_energy": "Cu 60%, S 25%, Sc 15%", "motion": "stretches Cu–S"}, {"frequency_cm-1": 238, "symmetry": "E (⊥ c)", "relative_intensity": 100, "raman_active": true, "kinetic_energy": "S 61%, Sc 32%", "motion": "stretches Cu–S"}, {"frequency_cm-1": 252, "symmetry": "E (⊥ c)", "relative_intensity": 9, "raman_active": true, "kinetic_energy": "S 84%"}, {"frequency_cm-1": 293, "symmetry": "A1 (∥ c)", "relative_intensity": 12, "raman_active": true, "kinetic_energy": "S 59%, Sc 40%"}, {"frequency_cm-1": 371, "symmetry": "A1 (∥ c)", "relative_intensity": 13, "raman_active": true, "kinetic_energy": "S 79%, Sc 19%", "motion": "stretches Cu–S"}]}, "ground_state": {"method": "r²SCAN", "program": "dft", "energy_above_hull_meV_per_atom": 0, "magnetic_order": "none"}, "notes_on_the_results": {"notes": ["The Born charges, as means over directions and each element's atoms, are 0.59 for Cu, 4.03 for Sc and −2.31 for S."]}, "run_times": {"this_property": ["r²SCAN DFPT Γ-point phonons, permittivity and Born charges with their ground state (4 atoms, 243 k-points, 400-point k-mesh for the field's response in a reduced basis): 2.0 min on 4 vCPUs (AMD EPYC)."]}}